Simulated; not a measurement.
{"formula": "Ca6Se5", "space_group": "C2/m", "property": "lattice thermal conductivity", "of": {"temperature_K": 600}, "method": {"name": "the phonons' Boltzmann equation with three-phonon, four-phonon and isotope scattering, and wave-like tunnelling between branches, on forces from r²SCAN+rVV10", "program": "The DFT code, phono3py 4.13 and FourPhonon 1.3, with our own scripts for the force constants", "known_error": "In our test of r²SCAN near 300 K on 44 crystals that are bonded in three dimensions, it lay typically 13% above single crystals' measured values and 50% above polycrystals', and one in ten was off by a factor of 2."}, "notes": ["The conductivity is a mean over directions, for the perfect lattice as it is at 0 K, whether or not that survives to this temperature.", "The force constants were fitted to the forces in 128 randomly displaced supercells, with Born charges found by perturbation theory with r²SCAN.", "The strongest bonds set the cubic forces' share, which says little of a loosely held atom.", "The carriers' medians are weighted by the heat that each mode carries, and that of the free path needn't be the product of the other two. These medians follow whichever modes still carry the heat, so more scattering can raise them.", "Branches are counted from the lowest at each wavevector.", "The phonons' mesh has 810 wavevectors, and a listed mode's share of the heat is that of all its equivalent wavevectors together. The modes nearest Γ also stand for the longer waves that the mesh misses, so their shares, and those of the lowest frequencies, depend on the mesh.", "Tunnelling between branches is in the conductivity, and is left out of the shares of the heat and of the medians.", "This cell is nearly made up of copies of a smaller one, whose branches it folds together, so tunnelling's share isn't settled. In our test, on structures that a learned potential relaxed and with its forces, practically pure MgO, Si and AlN in cells of 16 to 64 atoms got 11 to 25% less conductivity than in their own cells, and up to 22% of it counted as tunnelling, against under 1%.", "An element's sites are numbered in the order in which the structure lists them.", "Wavevectors q are in the reciprocal axes of the conventional cell. After ≡ comes the shortest equivalent one."], "caution": "The crystal's structure or ground state is in some doubt; see the notes after the results.", "values": {"conductivity_W_per_m_K": 3.4, "conductivity_by_axis_W_per_m_K": {"a": 3.5, "b": 3.4, "c": 3.5}, "principal_conductivities_W_per_m_K": [3.3, 3.4, 3.6], "isotopically_pure_conductivity_W_per_m_K": 3.5, "conductivity_in_100_nm_grains_W_per_m_K": 2.5, "conductivity_by_axis_within_one_100_nm_grain_W_per_m_K": {"a": 2.5, "b": 2.4, "c": 2.5}, "frequency_below_which_heat_is_carried_in_100_nm_grains_cm-1": {"50%": 71, "90%": 128}, "percent_of_heat_by_the_lowest_three_branches_in_100_nm_grains": 63, "lattice_thermal_diffusivity_mm2_per_s": 2.3, "isochoric_heat_capacity_MJ_per_m3_K": 1.48, "heat_carriers": {"median_free_path_nm": 23, "median_speed_km_per_s": 2.5, "median_lifetime_ps": 8.3, "percent_of_heat_capacity_that_carries_half_the_heat": 1.6}, "frequency_below_which_heat_is_carried_cm-1": {"50%": 58, "90%": 118}, "percent_of_heat_by_frequency_cm-1": {"0 to 20": 9, "20 to 40": 23, "40 to 60": 20, "60 to 80": 17, "80 to 100": 12, "100 to 120": 9, "120 to 140": 5, "over 140": 5}, "percent_of_heat_by_branch": {"1": 36, "2": 16, "3": 21, "4": 3, "5": 3, "6": 3, "7 to 33": 18}, "modes_that_carry_the_most_heat": [{"branch": 1, "at": "q = (0, 1/5, 0)", "equivalent_wavevectors": 2, "frequency_cm-1": 15, "speed_km_per_s": 2.7, "lifetime_ps": 230, "percent_of_heat": 3.4}, {"branch": 2, "at": "q = (1/9, 0, −1/9)", "equivalent_wavevectors": 2, "frequency_cm-1": 17, "speed_km_per_s": 2.7, "lifetime_ps": 170, "percent_of_heat": 2.5}, {"branch": 1, "at": "q = (1/9, 0, −1/9)", "equivalent_wavevectors": 2, "frequency_cm-1": 17, "speed_km_per_s": 2.7, "lifetime_ps": 170, "percent_of_heat": 2.4}, {"branch": 3, "at": "q = (1/9, 0, 0)", "equivalent_wavevectors": 2, "frequency_cm-1": 26, "speed_km_per_s": 4.8, "lifetime_ps": 53, "percent_of_heat": 2.3}, {"branch": 3, "at": "q = (0, 0, 1/9)", "equivalent_wavevectors": 2, "frequency_cm-1": 26, "speed_km_per_s": 4.7, "lifetime_ps": 50, "percent_of_heat": 2.2}, {"branch": 1, "at": "q = (1/9, 1/5, 0)", "equivalent_wavevectors": 4, "frequency_cm-1": 21, "speed_km_per_s": 2.7, "lifetime_ps": 85, "percent_of_heat": 2.1}, {"branch": 1, "at": "q = (0, 1/5, 1/9)", "equivalent_wavevectors": 4, "frequency_cm-1": 21, "speed_km_per_s": 2.7, "lifetime_ps": 83, "percent_of_heat": 2.1}, {"branch": 1, "at": "q = (1/9, 1/5, 1/9)", "equivalent_wavevectors": 4, "frequency_cm-1": 28, "speed_km_per_s": 2.6, "lifetime_ps": 71, "percent_of_heat": 1.3}], "heat_capacity_weighted_anharmonic_linewidth_percent_of_frequency": 2.3, "that_linewidth_without_four_phonon_scattering_percent": 1.1, "cubic_forces_at_classical_thermal_displacements_percent_of_harmonic": 27, "four_phonon_percent_of_heat_carrying_phonons_scattering": 13, "tunnelling_percent_of_conductivity": null}, "structure": {"cell": {"a": 7.194, "b": 12.459, "c": 7.195, "beta": 109.5}, "sites": [["Ca", "4i", 0.2534, 0, 0.7481], ["Ca", "8j", 0.2471, 0.3355, 0.7477], ["Se", "2a", 0, 0, 0], ["Se", "4g", 0, 0.3324, 0], ["Se", "4h", 0, 0.1666, 0.5]], "relaxed_in": "r²SCAN+rVV10", "starting_structure": "a calculated one from the Alexandria database"}, "ground_state": {"method": "r²SCAN+rVV10", "program": "dft", "energy_above_hull_meV_per_atom": 50, "magnetic_order": "none"}, "notes_on_the_results": {"notes": ["The direction of the lowest principal value lies 34° from the normal to a and b.", "The conductivity would be 20% higher without four-phonon scattering, and unchanged in the relaxation-time approximation.", "Our own correction for the longest sound waves, which phono3py's mesh samples poorly, gives 9% of the conductivity.", "The grains' walls are taken to scatter every phonon. The conductivity in grains includes 0.30 W/(m K) of tunnelling, which was calculated again with the walls' scattering added to the modes' widths. The values by axis within one grain include tunnelling.", "Tunnelling isn't calculated again for the mean values without four-phonon scattering and with one isotope of each element, but is held at 0.30 W/(m K).", "By the fitted force constants, the lowest optical mode at Γ is 101 cm⁻¹, with 55% of its kinetic energy on Se (55% on Se2) and 45% on Ca (42% on Ca2); and the lowest mode of the waves that double the cell, at the zone-boundary point q = (1, 0, 0) ≡ (0, 1, 0), is 64 cm⁻¹, with 70% of its kinetic energy on Se (36% on Se3 and 34% on Se2) and 30% on Ca (30% on Ca2). A mode can be low because its atoms are heavy, so these shares needn't show which atom is held most loosely.", "A separate calculation of its harmonic spectrum, by frozen waves, found no imaginary mode at its own wavevectors.", "The remaining notes are on the crystal's structure and ground state.", "At its size, the gap in r²SCAN+rVV10 is typically 20 to 40% too narrow, by our tests, and can be under half the real one."]}, "run_times": {"this_property": ["Drawing of randomly displaced supercells: 2 s on 4 vCPUs (Intel Xeon).", "r²SCAN+rVV10 single point, 132 runs: from 9 s (33 atoms, 6 k-points) to 34 s (55 atoms, 12 k-points) on 16 vCPUs (AMD EPYC), summing to 36 min.", "r²SCAN DFPT permittivity and Born charges with their ground state (11 atoms, 135 k-points, further k-points of its own for the field's response): 68 s on 16 vCPUs (AMD EPYC).", "phono3py and FourPhonon, phonon Boltzmann transport with three-phonon scattering and randomly sampled four-phonon processes, after a fit of force constants to given forces (11 atoms, 810 three-phonon q-points): 5.5 min on 16 vCPUs (AMD EPYC).", "Together these used 11 vCPU-hours."]}}